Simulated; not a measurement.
{"formula": "Cu2MoSe4", "space_group": "I-42m", "property": "spin–orbit splittings at the band edges", "method": {"name": "r²SCAN with spin–orbit coupling", "program": "dft", "known_error": "In our tests on 11 semiconductors with no atom heavier than tellurium, r²SCAN's split-off energies were typically 5% under the measured ones (in Carrier and Wei, arXiv:cond-mat/0403409), while its gaps are usually too narrow, and its spin splittings have had only one test against measurement (Sakano et al., arXiv:1205.3005)."}, "notes": ["The bands, and so the gap, were made self-consistent with spin–orbit coupling, with no atom moved.", "Coordinates of k are in the reciprocal axes of the conventional cell.", "The remaining notes are on the crystal's structure and ground state.", "r²SCAN+rVV10 puts Cu's and Ag's filled d levels too high, so such a compound's gap is typically 0.6 to 1.1 eV too narrow, and can close."], "structure": {"cell": {"a": 5.502, "c": 10.731}, "sites": [["Cu", "4c", 0, 0.5, 0], ["Mo", "2a", 0, 0, 0], ["Se", "8i", 0.2442, 0.2442, 0.1309]], "relaxed_in": "r²SCAN+rVV10", "starting_structure": "a calculated one, made by putting other elements into a structure from the Materials Project or the Crystallography Open Database and relaxing it with the learned potential PET-OMat"}, "values": {"r²SCAN_gap_without_the_coupling_eV": 1.01, "r²SCAN_gap_with_the_coupling_eV": 1.0, "valence_top_at": "zone-boundary point k = (0.5, 0.5, 0)", "conduction_bottom_at": "zone-boundary point k = (0, 0, 1)", "valence_spin_splitting_meV": 0, "valence_spin_splitting_coefficient_α_eV_Å": 0.13, "conduction_spin_splitting_meV": 0, "conduction_spin_splitting_coefficient_α_eV_Å": 0.11}, "ground_state": {"method": "r²SCAN+rVV10", "program": "dft", "energy_above_hull_meV_per_atom": 37, "magnetic_order": "none"}, "notes_on_the_results": {"notes": ["Without the coupling, neither edge is a threefold level that lies clear of the other bands, so no split-off energy is given.", "Spins at the valence edge: the band's two branches lie within 1 meV of each other. Near the zone-boundary point k = (0.5, 0.5, 0) they part by 2αk, with a linear coefficient α of 0.13 eV Å across [0 0 1] and next to nothing along it. The spins circle round the point at right angles to k, in Rashba's pattern. Their component along any one axis makes up at most 72% of their squared length, with each direction of k weighted by its splitting squared. The points that are equivalent to it, or nearly, have other axes, and over them all the share is 50%. Rashba's pattern makes up 95% of the spins' squared length, with the same weights.", "Spins at the conduction edge: the band's two branches lie within 1 meV of each other. Near the zone-boundary point k = (0, 0, 1) they part by 2αk, with a linear coefficient α of 0.11 eV Å across [0 0 1] and next to nothing along it. The spins turn the opposite way to k as k goes round the point, in Dresselhaus's pattern. Their component along any one axis makes up at most 50% of their squared length, with each direction of k weighted by its splitting squared. Rashba's pattern makes up 0% of the spins' squared length, with the same weights."]}, "run_times": {"this_property": ["r²SCAN single point, 2 runs (7 atoms): 8 s (75 k-points) and 15 s (245 k-points) on 4 vCPUs (AMD EPYC).", "r²SCAN single point with band energies, 2 runs (7 atoms, 75 k-points): 12 s (bands at 31 k-points) and 20 s (bands at 63 k-points) on 4 vCPUs (AMD EPYC).", "r²SCAN+SOC single point with band energies (7 atoms, 75 k-points, with a search for the band edges over many further k-points): 25 s on 16 vCPUs (AMD EPYC).", "Together these used 10 vCPU-minutes."]}}